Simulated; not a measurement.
{"formula": "Ag", "space_group": "Fm-3m", "property": "dilute substitutional solute", "of": {"solute": "Mg"}, "method": {"name": "r²SCAN supercell, relaxed in a fixed cell and corrected for its strain", "program": "dft", "known_error": "In pure non-magnetic metals, plain r²SCAN missed 22 measured heats of solution by 0.13 eV on average and up to 0.5, 32 changes of volume by 0.6 Å³ and up to 3.8, with transition metals' the worst, and 18 bindings with a vacancy by 0.07 eV and up to 0.2, and all three heats at saturation were 0.3 to 0.7 eV too high."}, "notes": ["One atom of Mg took the place of one of Ag in a supercell of 48 atoms that repeats every 10.1 Å, and the atoms were relaxed in the fixed cell.", "No site between the atoms was calculated. Each relaxation kept its starting symmetry, so a lower form with less would have been missed. Zero-point motion and the entropy of vibrations are left out."], "structure": {"cell": {"a": 4.105}, "sites": [["Ag", "4a", 0, 0, 0]], "relaxed_in": "r²SCAN", "starting_structure": "a measured one from the Crystallography Open Database"}, "values": {"replaces": "Ag", "heat_of_solution_from_its_element_eV": -0.49, "heat_of_solution_at_saturation_eV": 0.03, "change_of_volume_Å3_per_solute_atom": 0.7, "strongest_binding_with_a_neighbouring_vacancy_eV": 0.0}, "ground_state": {"method": "r²SCAN", "program": "dft", "energy_above_hull_meV_per_atom": 0, "magnetic_order": "none"}, "notes_on_the_results": {"notes": ["Its heat of solution is −0.49 eV, counted from hcp Mg (space group P6_3/mmc), so dissolving it gives off heat. At saturation the heat is 0.03 eV, with a chemical potential, counted from the element at 0 K, of −0.52 eV for Mg, in equilibrium with solid Mg₃Ag₁₃ (structure by analogy). That heat depends on how stable solid Mg₃Ag₁₃ really is, for which only a predicted structure was used. The higher that is, the less dissolves.", "Relaxing moves the nearest atoms: 12 Ag by under 0.01 Å on average. By the cell's stress and the host's bulk modulus, each atom of Mg would swell the crystal by 0.7 Å³, or 4% of a mean atom's volume. No moment was put on the solute.", "Its binding energy with a vacancy of Ag at 2.90 Å is 0.00 eV, which is too little to tell from none. There the Mg moves 0.09 Å towards the empty site. That is counted from the solute and the vacancy in cells of their own, with every cell corrected for its strain."]}, "run_times": {"this_property": ["Choice of a supercell: 3 s on 16 vCPUs (AMD EPYC).", "r²SCAN single point, 3 runs (1 atom, 8,640 k-points): 38 to 40 s each on 4 vCPUs (AMD EPYC), summing to 2.0 min.", "r²SCAN single point, 6 runs: from 77 s (47 atoms, 3×3×3 k-mesh, spin-polarised) to 5.1 min (47 atoms, 180 k-points) on 16 vCPUs (AMD EPYC), summing to 15 min.", "r²SCAN relaxation in a fixed cell, 6 runs (3×3×3 k-mesh): from 26 s (48 atoms, 2 steps) to 95 s (47 atoms, 4 steps) on 16 vCPUs (AMD EPYC), summing to 5.2 min.", "Together these used 5.5 vCPU-hours.", "Its runs, timed or not, include those on the perfect crystal, but not any shared ones behind its elements' energies and its competing phases."]}}